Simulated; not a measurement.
{"formula": "Cu3PS4", "space_group": "Pmn2_1", "property": "the gap in a hybrid that is tuned to an exact condition in this crystal", "method": {"name": "an optimally tuned hybrid, starting from the crystal as relaxed in r²SCAN", "program": "Our DFT code; Quantum ESPRESSO 7.5 and the patched development version 8.0dev_s227 for the tuning; Wannier90 4.0.3", "run_in": "an optimally tuned hybrid with spin–orbit coupling", "in_general": "It is a PBE-based variant of Wing et al.'s hybrid (arXiv:2012.03278). Exact exchange has a share 1/ε∞ at long range. At short range it is tuned until removing an electron from a valence Wannier function costs its level's depth. Elements beyond Ni bring spin–orbit coupling. On 16 simple solids' measured cells, ours missed measured gaps by 0.13 eV on average, 0.4 at worst, allowing for omitted zero-point motion. Quantum ESPRESSO gives the energies, Wannier90 the function, pydefect the images' term and our DFT code the bands. Our own scripts find the share and the function's level and spread, and take spin–orbit coupling and off-mesh edges from a simpler hybrid.", "caveats": ["With r²SCAN's permittivity in place of a hybrid's, this version's gaps lay 0.1 eV under the published method's on average in 16 solids, and 0.3 eV under at most."]}, "notes": ["The crystal as relaxed in r²SCAN was calculated, with no atom moved, in a hybrid based on PBE whose share of exact exchange changes smoothly with the distance between electrons, from one value to another, and is half-way at 1.3 Å. That distance, set by a range parameter of 0.2 per bohr, is held fixed. Quantum ESPRESSO and Wannier90 tuned the share, and our DFT code gave the bands.", "The share at short range was tuned on a Wannier function of the topmost isolated valence bands (15 per formula unit), the one whose mean level was highest in a first trial. Its centre is at Cu, and its spread is 3.50 Å²."], "values": {"band_gap_by_the_optimally_tuned_hybrid_in_eV": 2.36, "excess_of_the_least_direct_gap_over_the_band_gap_by_the_optimally_tuned_hybrid_in_eV": 0.08, "tuned_share_of_exact_exchange_at_short_range_in_%": 24.3, "spread_of_the_Wannier_function_that_it's_tuned_on_in_Å²": 3.5}, "structure": {"cell": {"a": 7.22, "b": 6.291, "c": 6.038}, "sites": [["Cu", "2a", 0, 0.1514, 0], ["Cu", "4b", 0.2471, 0.3248, 0.4924], ["P", "2a", 0, 0.8256, 0.5027], ["S", "2a", 0, 0.1355, 0.6231], ["S", "2a", 0, 0.8213, 0.158], ["S", "4b", 0.2372, 0.668, 0.6183]], "relaxed_in": "r²SCAN", "starting_structure": "a measured one from the Crystallography Open Database"}, "notes_on_the_results": {"notes": ["At long range the share is 11.6%, the inverse of the electronic permittivity, which by perturbation theory in r²SCAN is 8.65, the mean of the principal values 8.47, 8.51 and 8.96.", "In exact theory, taking an electron out of the highest filled level costs just that level's depth. A solid's bands are too spread out to show whether a hybrid obeys this, so it is asked of the function. In a cell of 64 atoms, with 0.23 eV added for the hole's periodic images, taking the electron out cost 0.13 eV more than the depth at a share of 21%, and 0.03 eV less than the depth at a share of 25%. A straight line through those gives the tuned share, 24.3%. An error of a tenth in the images' term would move that by 0.6 points.", "Band gap in the tuned hybrid, with spin–orbit coupling: 2.36 eV, indirect, from Γ to a point near k = (0, 0, 0.4). The least direct gap is 2.44 eV, at Γ. Without the coupling the band gap is the same. The change that the coupling makes was found on a coarser k-mesh. Here k is in the reciprocal axes of the conventional cell."]}, "run_times": {"this_calculation": ["Our DFT code, r²SCAN DFPT permittivity and Born charges with their ground state (16 atoms, 96 k-points, further k-points of its own for the field's response): 66 s on 16 vCPUs (AMD EPYC).", "pydefect, image-charge correction: 2 s on 4 vCPUs (AMD EPYC).", "Our DFT code, PBE-based global hybrid single point with band energies, 2 runs (16 atoms, bands at 6 k-points): 1.9 min (54 k-points) and 2.4 min (3×3×3 k-mesh) on 16 vCPUs (AMD EPYC).", "Our DFT code, range-separated hybrid single point, 2 runs (16 atoms): 56 s (54 k-points) and 67 s (3×3×3 k-mesh) on 16 vCPUs (AMD EPYC).", "Our DFT code, r²SCAN+SOC single point with band energies (16 atoms, 24 k-points, with a search for the band edges over many further k-points): 19 s on 16 vCPUs (AMD EPYC).", "Our DFT code, PBE-based global hybrid+SOC single point with band energies (16 atoms, 3×3×3 k-mesh, bands at 2 k-points): 7.0 min on 32 vCPUs (Intel Xeon)."]}}